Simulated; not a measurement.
{"formula": "LaAsO4", "space_group": "I4_1/a", "property": "point defect", "of": {"defect": "interstitial O"}, "method": {"name": "DD-RSH-CAM supercell at one k-point, with the atoms held where r²SCAN left them after a search in PBEsol, and corrected for its size", "program": "VASP 6.6.1, with our DFT code for the band gap and the permittivities, and pydefect 0.10.1 for the correction"}, "notes": ["Charges from +2 to −2 were calculated, in a supercell of 60 atoms whose images lie 10.1 Å apart. There, at one mean-value k-point, away from Γ, VASP relaxed 18 defect structures with PBEsol, and then, with r²SCAN, the best at each charge that the defect held. A relaxation stops, often at its first step in the second functional, once it is predicted to gain under 4 meV more in the first or 8 meV in the second, and that gain is counted. One that runs out of steps may have up to 50 meV left. The size correction (after Kumagai and Oba) uses a static permittivity of 12.6 to 15.5 by axis.", "Each charge's spin was chosen at a k-point that splits degenerate levels, and in PBEsol unless another came close there, so a higher one may be the true one. Only its likeliest places were calculated, so a lower one may have been missed. Only the nearest neighbours are listed, so longer bonds may be left out.", "The remaining notes are on the crystal's structure and ground state.", "A real form can lie above another if it is made at high pressure or temperature. DFT can also misrank two forms, as r²SCAN puts rutile above anatase, and hcp Co above bcc.", "The gap in r²SCAN is typically 20 to 30% too narrow, by our tests."], "caution": "Some of these results are doubtful; see the notes after them.", "structure": {"origin_choice": 2, "cell": {"a": 5.189, "c": 11.881}, "sites": [["La", "4a", 0, 0.25, 0.125], ["As", "4b", 0, 0.25, 0.625], ["O", "16f", 0.129, 0.0061, 0.7014]], "relaxed_in": "r²SCAN", "starting_structure": "a calculated one from the Materials Project"}, "values": {"host_band_gap_eV": 8.03, "stable_charges": null, "transition_levels": [{"charges": "+2/+1", "above_valence_band_eV": 2.41, "below_conduction_band_eV": 5.62}, {"charges": "+1/0", "above_valence_band_eV": 2.55, "below_conduction_band_eV": 5.47}, {"charges": "0/-2", "above_valence_band_eV": 4.61, "below_conduction_band_eV": 3.42}]}, "ground_state": {"method": "r²SCAN", "program": "our DFT code", "energy_above_hull_meV_per_atom": 8, "magnetic_order": "none"}, "notes_on_the_results": {"notes": ["VASP then ran DD-RSH-CAM on five of the defect's structures and on the perfect cell, with the atoms held. Those are the states that were stable in r²SCAN or might become so, and the hybrid hasn't tested any other charge. The valence-band top is the perfect cell's highest level, moved by r²SCAN's step from its k-point to the true top, and the gap of 8.0 eV is DD-RSH-CAM's by our DFT code. DD-RSH-CAM's share of exact exchange falls from 100% at short range to 27% at long range, which is the inverse of the crystal's electronic permittivity, and is half way between at 0.3 Å.", "The study in r²SCAN has these doubts. A separate search, for the crystal's doping limits, found this defect lower, with a formation energy at the valence-band top of 14.72 eV at a charge of −3. So which charges are stable isn't settled, nor is any level or energy that this undercuts. The hybrid ran only on its structures, so a level beside a charge of −3 isn't settled here either.", "As the Fermi level rises through the gap, the defect's charge seems to go from +2 to +1, then 0, then −2. (+2/+1) lies 2.41 eV above the valence-band top and 5.62 eV below the conduction-band bottom. (+1/0) lies 2.55 eV above the valence-band top and 5.47 eV below the conduction-band bottom. (0/−2) lies 4.61 eV above the valence-band top and 3.42 eV below the conduction-band bottom. It takes more than one electron at once (negative U), and there the charge −1 lies 0.43 eV higher.", "Counting from the valence-band top, the study from r²SCAN's energies, in HSE06's gap of 6.3 eV, has (+2/+1) at 1.18 eV; (+1/0) at 1.34 eV; (0/−2) at 3.13 eV. That puts (+2/+1) 5.09 eV, (+1/0) 4.94 eV and (0/−2) 3.15 eV below HSE06's conduction-band bottom.", "At a charge of −2, it has 2 As at 1.86 to 2.06 Å and 2 La at 2.57 to 2.73 Å, and 2 O atoms have moved 0.7 Å away from it. At a charge of 0, it has 1 O at 1.50 Å. At a charge of +1, with one unpaired electron and 93% of the atoms' spin on two O, it has 1 O at 1.34 Å, and one As atom has moved 0.8 Å away from it. At a charge of +2, with two unpaired electrons and 92% of the atoms' spin on two O, it has 1 O at 1.25 Å, and one As atom has moved 1.1 Å away from it.", "At a charge of +2, DD-RSH-CAM leaves a force of 3.9 eV/Å, net of any in the perfect cell, on an atom, so that state might gain up to some tenths of an eV by relaxing.", "Much of the conduction-band bottom lies on La, whose 4f levels r²SCAN misplaces, so the defect's levels are less sure than usual.", "The charge +1 is stable by only 0.07 eV, which is within this method's error, so it may not be stable at all. In our tests on nine oxides of Zn, Cd or main-group metals, DD-RSH-CAM's gap was always wider than the measured one, by 0.7 eV on average. So this gap may be too wide, and levels may lie nearer one edge or both than is given.", "The remaining notes are on the crystal's structure and ground state.", "The crystal lies 8 meV per atom above another structure of this formula, one from the Materials Project in space group P2_1/c."], "on_the_method": {"known_error": "This sort of defect wasn't checked systematically, but donors' levels deeper than 0.1 eV were 0.4 eV from measured ones on average, and anion vacancies' 0.2 eV."}}, "run_times": {"this_property": ["Our DFT code, r²SCAN DFPT permittivity and Born charges with their ground state (12 atoms, 75 k-points, further k-points of its own for the field's response): 8 s on 16 vCPUs (AMD EPYC).", "Our DFT code, RPA@r²SCAN dielectric matrix at one q-point with its ground state (12 atoms, 9 k-points, 667 empty bands, 150 eV screening cutoff): 13 s on 16 vCPUs (Intel Xeon).", "Our DFT code, DD-RSH-CAM single point (12 atoms, 32 k-points): 37 s on 16 vCPUs (Intel Xeon).", "Our DFT code, DD-RSH-CAM's screened stand-in single point with band energies (12 atoms, 32 k-points, bands at 4 k-points): 33 s on 16 vCPUs (AMD EPYC).", "Our DFT code, r²SCAN single point (12 atoms, 75 k-points): 8 s on 4 vCPUs (Intel Xeon).", "Our DFT code, HSE06 single point with band energies (12 atoms, 32 k-points, bands at 4 k-points): 36 s on 16 vCPUs (Intel Xeon).", "Our DFT code, r²SCAN single point with band energies (12 atoms, 128 k-points, bands at 4 k-points): 7 s on 4 vCPUs (Intel Xeon).", "Our DFT code, r²SCAN DFPT Γ-point phonons, permittivity and Born charges with their ground state (12 atoms, 75 k-points, further k-points of its own for the field's response): 13 s on 16 vCPUs (AMD EPYC).", "pydefect, finite-size charge corrections, 21 runs: 2 to 3 s each on 4 vCPUs (AMD EPYC), summing to 48 s.", "Its runs, timed or not, include those on the perfect crystal, and the semilocal search for the defect's structures."]}}